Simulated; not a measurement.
{"formula": "AgMg2GaSe4", "space_group": "I-42m", "property": "Bader charges", "method": {"name": "r²SCAN+rVV10, with Bader's analysis of the density", "program": "our DFT code", "known_error": "In our tests on over 100 crystals, our DFT code's and VASP's mean charges of an element differed by 0.01 e in the median, and by about 0.3 e at most, in perchlorates, where our DFT code's match a calculation with all the electrons."}, "notes": ["A Bader charge is not an oxidation state: in a salt it's usually smaller, and in an alloy it also counts how the atoms share the space.", "Our own script averages the atoms' charges, and gives any maximum of the density on a bond between two like atoms of a non-metal or metalloid to those atoms.", "The remaining notes are on the crystal's structure and ground state.", "r²SCAN+rVV10 puts Cu's and Ag's filled d levels too high, so such a compound's gap is typically 0.6 to 1.1 eV too narrow, and can close."], "values": {"mean_charges_e": {"Ag": 0.32, "Mg": 1.65, "Ga": 1.12, "Se": -1.18}, "mean_basin_volumes_Å3": {"Ag": 24.0, "Mg": 6.8, "Ga": 14.4, "Se": 37.5}}, "structure": {"cell": {"a": 5.985, "c": 11.283}, "sites": [["Ag", "2a", 0, 0, 0], ["Mg", "4d", 0, 0.5, 0.25], ["Ga", "2b", 0, 0, 0.5], ["Se", "8i", 0.2322, 0.2322, 0.3769]], "relaxed_in": "r²SCAN+rVV10", "starting_structure": "a calculated one, made by putting other elements into a structure from the Materials Project or the Crystallography Open Database and relaxing it with the learned potential PET-OMat"}, "ground_state": {"method": "r²SCAN+rVV10", "program": "our DFT code", "energy_above_hull_meV_per_atom": 17, "magnetic_order": "none"}, "run_times": {"this_property": ["Our DFT code, r²SCAN+rVV10 single point with Bader charges (8 atoms, 200 k-points): 13 s on 4 vCPUs (AMD EPYC)."]}}